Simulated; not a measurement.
{"material": "amorphous SiO₂/largely crystalline HfO₂ with an oxide layer of 75% Ra and 25% Y", "family": "dipole layers between amorphous silica and largely crystalline hafnia", "design": {"dopant": "Ra", "codopant": "Y", "share": 25}, "added_cations_1e14_per_cm2": {"Ra": 5.44, "Y": 1.81}, "method": "Learned potentials made this structure. NEP89 quenched the two films, and PET-MAD relaxed them, and then, with every mass set to 25 u, melted the middle of the stack at 5000 K, held it at 3200 K for 4.5 ps, cooled it to 1400 K in 9 ps and then to 100 K, and relaxed it. r²SCAN at 500 eV (PAW, Γ point, dipole correction) then relaxed it for up to 12 steps, towards 0.12 eV/Å. Atoms tagged 0 stayed where the potentials put them, and those tagged 2 moved as one body. The undoped stacks' and crystalline oxides' values were calculated beforehand in the DFT code, with the same PAW files. A threshold shift is the vacuum step of a blank, which is the same stack with a layer of HfO₂, less this stack's.", "check_against_measurements": "This method missed its check: for six elements, differences between mean shifts were 0.32 V off, where 0.25 was allowed and predicting no change gives 0.44. That supports a large change's direction, and not its size. The other quantities are unchecked. No measured shift was compared for Ra. Measured with Y alone, in other stacks: −0.14 V for 0.1 nm of its oxide, and −0.22 V for 0.7 nm (Zheng et al., IEEE Transactions on Electron Devices, 2022).", "limits": "There is no silicon channel, gate metal or fixed charge, and the layer was put at the interface by hand. The potentials have no explicit long-range electrostatics. PET-MAD's energies favour large dipoles more than r²SCAN's do, so it probably exaggerates differences between layers. The slab's free faces can set its gap. The melt's height is fixed by an assumed volume for each oxide, which the added thickness mostly repeats.", "note": "This is one small glass. Its step scatters from glass to glass by 0.6 to 1.2 V, depending on the layer, so only the mean of many is a prediction. A state's shares are as the DFT code divides it among the atoms, and another division would give other shares.", "zero_of_the_shifts": "The blank only adds HfO₂ to HfO₂, which should shift nothing, yet its vacuum step lies 0.26 ± 0.05 V from that of the stack with no layer, for an unknown cause. So the zero of these shifts is unsure by about that much, and those from the blank were mostly more negative than the measured ones.", "threshold_shift_of_all_cells_V": {"mean": -0.952, "standard_error": 0.089, "cells": 128, "mean_from_the_stack_with_no_layer": -0.687}, "r2SCAN": {"vacuum_step_hafnia_less_silica_eV": -1.127, "slab_gap_eV": 3.308, "highest_filled_state_shares": {"Si": 0.0, "O": 0.93, "Hf": 0.02, "Y": 0.02, "Ra": 0.03}, "lowest_empty_state_shares": {"Si": 0.0, "O": 0.44, "Hf": 0.56, "Y": 0.0, "Ra": 0.0}, "threshold_shift_V": -0.292, "largest_force_left_eV_per_angstrom": 0.041, "dopants": {"Ra": {"effective_coordination_number": 5.99, "oxygen_bond_angstrom": 2.818, "share_of_its_oxygens_on_Si": 0.34, "share_of_its_oxygens_on_Hf": 0.76}, "Y": {"effective_coordination_number": 3.96, "oxygen_bond_angstrom": 2.162, "share_of_its_oxygens_on_Si": 0.56, "share_of_its_oxygens_on_Hf": 0.44}}, "Si_O_Si_bridges": 42, "oxygens_on_one_Si": 12, "O_O_bonds": 0}, "structure_from_the_learned_potentials": {"cell_angstrom": [10.5, 10.5, 30.0], "elements": "Si O O Si Si Si Si O O Si Si O Si O O O O O O Si O O Si O O O O Si O Si O Si O O O O O O Si O O O Si O Si O Si Si O Si O Si Si O O Si O O O O O O O Si O Si O O O O O O O O O Hf Hf Hf O O O Hf O Hf O Hf O Hf Hf Hf O O O Hf O O Hf Hf O O Hf Hf O O O Hf O O Hf O O Hf O O O O O Hf Hf O O Hf O O Hf O O Hf Hf O O O O O O O O O O O Hf O O O O O Y Ra O Y O O O Ra Ra Ra O Ra Ra O O", "tags": "00011000001101010111011001100101111101110100111110001101111001001010101012121222221222212211211211212121112211121121212211221222211121121121112211111111111111111", "positions_angstrom": [[0.76, 0.581, 5.939], [4.452, 4.374, 8.105], [8.65, 3.185, 6.828], [6.765, 4.703, 11.382], [9.277, 3.46, 10.353], [4.683, 7.5, 6.638], [5.706, 1.906, 6.032], [0.191, 9.733, 6.646], [2.17, 0.05, 5.287], [8.631, 1.666, 6.239], [7.847, 7.397, 10.738], [4.186, 8.279, 10.546], [9.533, 9.768, 7.788], [0.694, 5.07, 13.76], [4.379, 6.017, 6.026], [10.179, 4.156, 11.516], [1.183, 1.844, 6.864], [9.517, 1.838, 10.387], [1.746, 0.806, 15.048], [0.379, 1.372, 14.411], [5.341, 3.475, 5.767], [5.614, 10.145, 9.441], [7.178, 3.451, 14.071], [3.704, 10.429, 7.542], [3.813, 7.754, 7.994], [6.837, 8.576, 11.184], [3.113, 6.045, 9.863], [9.352, 4.511, 7.432], [2.787, 3.875, 6.128], [10.256, 3.943, 13.156], [4.206, 8.718, 5.648], [4.037, 1.834, 17.762], [10.305, 10.174, 9.137], [6.618, 4.304, 15.291], [1.506, 1.521, 10.472], [9.909, 0.222, 13.894], [7.197, 1.58, 5.489], [7.559, 6.105, 11.723], [4.118, 4.77, 9.664], [8.759, 3.884, 13.769], [8.646, 0.603, 7.482], [7.697, 3.647, 10.613], [1.56, 3.396, 7.076], [2.054, 3.38, 8.621], [3.155, 7.658, 9.477], [3.28, 3.722, 10.711], [0.482, 8.333, 10.916], [2.607, 2.48, 9.842], [1.604, 8.16, 9.666], [7.62, 7.162, 7.787], [9.89, 1.242, 5.246], [4.726, 0.668, 8.572], [5.399, 9.361, 10.886], [0.392, 9.912, 11.434], [8.622, 8.436, 7.784], [0.131, 0.647, 10.392], [7.28, 6.848, 9.315], [3.885, 1.568, 9.59], [6.289, 3.994, 12.752], [9.582, 4.357, 9.028], [0.354, 4.46, 6.797], [1.126, 7.472, 12.093], [4.675, 0.869, 5.312], [4.265, 4.461, 6.481], [0.579, 2.534, 13.294], [3.661, 10.243, 5.916], [5.469, 5.041, 10.479], [8.454, 5.859, 7.203], [9.425, 7.808, 10.642], [5.608, 1.663, 7.649], [7.092, 1.854, 14.236], [6.298, 7.531, 6.9], [5.55, 4.653, 21.082], [6.568, 1.546, 24.752], [7.594, 10.275, 19.89], [5.13, 1.544, 23.226], [6.653, 0.796, 18.467], [10.385, 5.04, 23.222], [6.242, 10.293, 22.939], [9.013, 5.038, 24.69], [3.716, 6.8, 22.747], [10.38, 1.544, 23.223], [10.161, 1.992, 15.787], [5.127, 8.546, 23.232], [3.714, 10.298, 22.744], [7.715, 10.293, 24.324], [8.974, 3.284, 22.739], [2.956, 7.22, 20.71], [7.718, 6.792, 24.324], [7.718, 3.289, 24.322], [0.288, 2.746, 18.485], [2.244, 9.733, 17.303], [3.757, 8.55, 24.704], [4.047, 3.311, 20.555], [7.993, 1.299, 17.252], [8.968, 6.794, 22.739], [3.579, 0.012, 20.656], [9.408, 10.34, 20.537], [1.316, 8.545, 24.751], [3.94, 6.399, 19.39], [2.465, 6.794, 24.328], [0.852, 3.077, 20.309], [6.251, 3.292, 22.931], [4.996, 1.525, 21.141], [10.13, 1.627, 21.157], [7.496, 3.916, 21.01], [1.002, 3.292, 22.931], [6.574, 5.04, 24.752], [4.307, 9.444, 16.868], [2.413, 4.374, 20.302], [1.13, 6.848, 19.617], [2.467, 3.292, 24.325], [2.458, 1.748, 20.537], [5.097, 1.349, 16.663], [0.994, 6.794, 22.938], [8.083, 5.541, 20.052], [0.992, 10.295, 22.938], [9.762, 6.694, 20.419], [2.463, 10.295, 24.328], [9.009, 8.544, 24.694], [10.153, 8.559, 21.176], [9.082, 7.82, 16.712], [3.758, 1.545, 24.7], [3.723, 3.291, 22.743], [0.906, 8.665, 18.415], [6.243, 6.795, 22.94], [1.321, 5.042, 24.751], [10.379, 8.545, 23.224], [5.134, 5.042, 23.227], [10.328, 4.808, 21.086], [8.152, 8.575, 15.158], [7.761, 6.455, 17.052], [8.964, 10.295, 22.737], [4.342, 7.5, 16.909], [7.347, 2.676, 19.622], [6.569, 8.543, 24.754], [0.25, 0.022, 19.062], [10.119, 9.757, 16.753], [1.316, 1.548, 24.753], [4.571, 3.109, 18.613], [0.794, 1.025, 17.233], [2.324, 9.039, 19.994], [3.762, 5.043, 24.696], [9.008, 1.539, 24.697], [0.555, 7.24, 16.83], [4.298, 0.468, 18.767], [2.276, 5.67, 12.398], [6.301, 7.394, 19.143], [3.425, 6.383, 13.867], [8.308, 0.241, 15.335], [6.266, 9.545, 17.532], [2.545, 2.099, 17.304], [4.586, 8.625, 21.092], [2.675, 5.417, 17.257], [8.469, 3.915, 17.182], [4.373, 1.356, 13.865], [5.002, 10.221, 12.124], [1.61, 8.627, 14.49], [5.896, 6.987, 14.622], [9.331, 7.982, 18.835], [4.249, 9.534, 14.969]]}, "structure_after_r2SCAN": {"cell_angstrom": [10.5, 10.5, 30.0], "elements": "Si O O Si Si Si Si O O Si Si O Si O O O O O O Si O O Si O O O O Si O Si O Si O O O O O O Si O O O Si O Si O Si Si O Si O Si Si O O Si O O O O O O O Si O Si O O O O O O O O O Hf Hf Hf O O O Hf O Hf O Hf O Hf Hf Hf O O O Hf O O Hf Hf O O Hf Hf O O O Hf O O Hf O O Hf O O O O O Hf Hf O O Hf O O Hf O O Hf Hf O O O O O O O O O O O Hf O O O O O Y Ra O Y O O O Ra Ra Ra O Ra Ra O O", "tags": "00011000001101010111011001100101111101110100111110001101111001001010101012121222221222212211211211212121112211121121212211221222211121121121112211111111111111111", "positions_angstrom": [[0.76, 0.581, 5.939], [4.452, 4.374, 8.105], [8.65, 3.185, 6.828], [6.771, 4.718, 11.428], [9.287, 3.467, 10.368], [4.683, 7.5, 6.638], [5.706, 1.906, 6.032], [0.191, 9.733, 6.646], [2.17, 0.05, 5.287], [8.631, 1.666, 6.239], [7.856, 7.416, 10.751], [4.224, 8.309, 10.541], [9.533, 9.768, 7.788], [0.63, 5.099, 13.778], [4.379, 6.017, 6.026], [10.218, 4.125, 11.524], [1.183, 1.844, 6.864], [9.513, 1.841, 10.355], [1.724, 0.837, 15.142], [0.357, 1.378, 14.504], [5.341, 3.475, 5.767], [5.64, 10.141, 9.392], [7.17, 3.439, 14.098], [3.704, 10.429, 7.542], [3.813, 7.754, 7.994], [6.869, 8.624, 11.164], [3.147, 6.061, 9.87], [9.352, 4.511, 7.432], [2.787, 3.875, 6.128], [10.239, 3.936, 13.177], [4.206, 8.718, 5.648], [3.919, 1.803, 17.914], [10.313, 10.186, 9.123], [6.648, 4.26, 15.348], [1.5, 1.53, 10.469], [9.918, 0.208, 13.967], [7.197, 1.58, 5.489], [7.549, 6.133, 11.738], [4.135, 4.776, 9.676], [8.734, 3.857, 13.737], [8.646, 0.603, 7.482], [7.718, 3.67, 10.658], [1.56, 3.396, 7.076], [2.054, 3.38, 8.621], [3.181, 7.673, 9.497], [3.282, 3.726, 10.699], [0.503, 8.338, 10.944], [2.606, 2.486, 9.846], [1.629, 8.182, 9.684], [7.62, 7.162, 7.787], [9.89, 1.242, 5.246], [4.726, 0.668, 8.572], [5.435, 9.409, 10.869], [0.377, 9.922, 11.434], [8.622, 8.436, 7.784], [0.126, 0.65, 10.391], [7.299, 6.861, 9.318], [3.87, 1.568, 9.565], [6.272, 4.028, 12.794], [9.582, 4.357, 9.028], [0.354, 4.46, 6.797], [1.166, 7.501, 12.121], [4.675, 0.869, 5.312], [4.265, 4.461, 6.481], [0.562, 2.538, 13.379], [3.661, 10.243, 5.916], [5.494, 5.028, 10.478], [8.454, 5.859, 7.203], [9.445, 7.802, 10.655], [5.608, 1.663, 7.649], [7.064, 1.842, 14.234], [6.298, 7.531, 6.9], [5.405, 4.585, 21.246], [6.4, 1.457, 24.902], [7.519, 10.266, 19.988], [4.962, 1.456, 23.376], [6.568, 0.776, 18.542], [10.218, 4.952, 23.372], [6.075, 10.205, 23.09], [8.845, 4.95, 24.84], [3.549, 6.712, 22.897], [10.212, 1.456, 23.373], [10.097, 1.977, 15.87], [4.96, 8.457, 23.382], [3.547, 10.209, 22.894], [7.548, 10.204, 24.474], [8.807, 3.196, 22.889], [2.836, 7.108, 20.811], [7.55, 6.704, 24.475], [7.551, 3.201, 24.472], [0.182, 2.715, 18.646], [2.144, 9.737, 17.396], [3.589, 8.461, 24.854], [3.912, 3.242, 20.706], [7.898, 1.275, 17.326], [8.801, 6.706, 22.89], [3.456, -0.072, 20.779], [9.315, 10.26, 20.646], [1.148, 8.456, 24.901], [3.831, 6.3, 19.519], [2.298, 6.706, 24.479], [0.73, 3.009, 20.475], [6.084, 3.204, 23.081], [4.85, 1.445, 21.305], [10.001, 1.546, 21.308], [7.366, 3.904, 21.126], [0.834, 3.204, 23.081], [6.406, 4.952, 24.902], [4.211, 9.424, 16.962], [2.28, 4.326, 20.555], [1.013, 6.771, 19.713], [2.3, 3.204, 24.476], [2.323, 1.675, 20.694], [4.99, 1.356, 16.814], [0.827, 6.706, 23.088], [7.958, 5.508, 20.146], [0.825, 10.207, 23.088], [9.661, 6.639, 20.499], [2.296, 10.207, 24.478], [8.841, 8.456, 24.845], [10.007, 8.47, 21.332], [8.983, 7.856, 16.804], [3.591, 1.456, 24.851], [3.556, 3.202, 22.893], [0.836, 8.631, 18.476], [6.076, 6.707, 23.091], [1.154, 4.953, 24.902], [10.212, 8.457, 23.374], [4.967, 4.953, 23.378], [10.163, 4.732, 21.238], [8.062, 8.628, 15.257], [7.684, 6.472, 17.085], [8.797, 10.207, 22.888], [4.206, 7.502, 17.08], [7.202, 2.665, 19.754], [6.401, 8.455, 24.904], [0.159, -0.031, 19.189], [10.046, 9.766, 16.875], [1.148, 1.459, 24.903], [4.419, 3.088, 18.773], [0.691, 1.015, 17.348], [2.237, 8.949, 20.068], [3.594, 4.955, 24.846], [8.841, 1.451, 24.847], [0.457, 7.237, 16.906], [4.169, 0.442, 18.912], [2.254, 5.662, 12.471], [6.19, 7.37, 19.215], [3.353, 6.275, 13.989], [8.266, 0.279, 15.362], [6.158, 9.537, 17.654], [2.434, 2.086, 17.449], [4.442, 8.541, 21.251], [2.62, 5.375, 17.309], [8.4, 3.916, 17.321], [4.347, 1.336, 13.97], [5.025, 10.353, 12.032], [1.546, 8.63, 14.607], [5.867, 6.928, 14.812], [9.243, 7.961, 18.949], [4.238, 9.49, 15.073]]}, "run_times": ["melt and quench of 2 cells with the learned potential PET-MAD, 64 runs (161 atoms): 4,298 to 8,013 s each on 4 vCPUs (AMD EPYC).", "r²SCAN relaxation, 128 runs (161 atoms): 317 to 2,439 s each on 16 vCPUs (AMD EPYC, Intel Xeon).", "HSE06 single point, 4 runs (161 atoms): 705 to 939 s each on 16 vCPUs (AMD EPYC, Intel Xeon)."]}